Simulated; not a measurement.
{"formula": "Hf2InSb3", "space_group": "P-4m2", "property": "Mössbauer parameters", "of": {"nucleus": "121Sb"}, "method": {"name": "r²SCAN", "program": "dft", "known_error": "In our tests its isomer shifts missed 16 measured ones by 0.5 mm/s on average, and its quadrupole couplings missed 83 measured ones of various elements, three of them Sb's, by 10% in the median."}, "notes": ["The parameters are for atoms at rest. Velocities are for the γ ray of 37.13 keV. The coupling is eQVzz, for the ground level's tabulated quadrupole moment Q of −543 mb (Stone, IAEA, INDC(NDS)-0833, 2021). A site's number counts its element's sites in the structure's order.", "The isomer shift is against InSb, from the density at the nucleus by a straight line that is fitted to the measured shifts of 16 sites. In our tests that line put InSb itself at +0.47 mm/s, and not at zero. How well it ranks similar crystals hasn't been tested.", "Spin–orbit coupling is left out, which can move the gradients at and beside Hf, In and Sb. In our tests it moved some heavy elements' by next to nothing, and Bi's in Bi₂Se₃ by over half.", "Where the asymmetry is near 1, the signs and Vzz's axis say little."], "structure": {"cell": {"a": 4.023, "c": 8.733}, "sites": [["Hf", "2g", 0, 0.5, 0.269], ["In", "1a", 0, 0, 0], ["Sb", "1b", 0.5, 0.5, 0], ["Sb", "2g", 0, 0.5, 0.6163]], "relaxed_in": "r²SCAN", "starting_structure": "a calculated one from the Alexandria database"}, "values": {"sites": {"Sb1": {"isomer_shift_mm_per_s": 0.88, "quadrupole_coupling_mm_per_s": 7.28, "Vzz_1e21_V_per_m2": -16.6, "asymmetry": 0, "Vzz_axis": "along c"}, "Sb2": {"isomer_shift_mm_per_s": 0.53, "quadrupole_coupling_mm_per_s": 1.3, "Vzz_1e21_V_per_m2": -2.97, "asymmetry": 0.83, "Vzz_axis": "at right angles to c"}}, "mean_isomer_shift_mm_per_s": 0.65}, "ground_state": {"method": "r²SCAN", "program": "dft", "energy_above_hull_meV_per_atom": 81, "magnetic_order": "none"}, "notes_on_the_results": {"notes": ["By Löwdin's projections, Sb1's valence shell holds 1.42 s and 3.44 p electrons, of which the p orbital along the axis of Vzz holds 1.30 electrons, and the two across it 1.07 each on average; Sb2's valence shell holds 1.59 s and 3.53 p electrons, of which the p orbital along the axis of Vzz holds 1.20 electrons, and the two across it 1.16 each on average. These counts move charge from anions to cations, so they compare only between sites with like neighbours, and to about 0.03 electron. In our tests such counts followed large changes of a gradient, but not always those of about 10%. In a few test crystals an s electron was worth about −19 mm/s of shift, and a p electron +1."]}, "run_times": {"this_property": ["r²SCAN single point with electric field gradients (6 atoms, 2,800 k-points): 25 s on 16 vCPUs (Intel Xeon).", "r²SCAN single point with electric field gradients (6 atoms, 1,210 k-points): 43 s on 4 vCPUs (Intel Xeon).", "r²SCAN single point (6 atoms, 576 k-points): 43 s on 4 vCPUs (Intel Xeon).", "Together these used 12 vCPU-minutes."]}}